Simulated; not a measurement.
{"formula": "SrZrF6", "space_group": "Cmme", "property": "relaxed structure and formation energy", "method": {"name": "r²SCAN", "program": "dft", "known_error": "On oxides and halides in our tests, it missed measured formation enthalpies by 0.07 eV per atom and volumes by 1% on average. Its competing phases and elements may have used any of our builds. Put on one zero, their energies agreed within 0.13 meV per atom in nine of ten, but about one magnetic run in fifty ended in another state."}, "notes": ["The hull is built from a list of measured and predicted phases of these elements, in the same method. Most of those were relaxed by a learned potential and then loosely by DFT, which in a few left the potential's cell as it was.", "In our tests the cohesive energies of 22 transition metals missed by 0.4 eV per atom on average, and a compound carries its elements' errors in proportion.", "A label such as F1 counts that element's sites, in the structure's order.", "The formation energy is relative to fcc Sr (ferromagnetic in r²SCAN, unlike the real metal; the moments lower that metal by about 8 meV per Sr atom), ω-Zr (lower in r²SCAN than its usual form) and F₂ molecules.", "The relaxed crystal is itself among the listed phases, one from the Materials Project.", "The gap of a halide in r²SCAN is typically 25 to 35% too narrow, by our tests."], "caution": "Some of these results are doubtful; see the notes after them.", "values": {"formation_energy_eV_per_atom": -4.164, "energy_above_hull_meV_per_atom": 0, "cohesive_energy_eV_per_atom": 5.76, "band_gap_eV": 7.19, "gap_is_direct": true, "least_direct_gap_eV": 7.19, "density_g_per_cm3": 4.41, "volume_Å3_per_atom": 13.77, "magnetic_order": "none", "dimensions_of_bonding": 3, "is_polar": false, "nearest_neighbours_Å": {"Zr–F": 2.03, "Sr–F": 2.48}, "neighbours": {"Sr": "10 F (6 at 2.48 and 4 at 2.89 Å)", "Zr": "8 F (4 at 2.03 and 4 at 2.22 Å) [distorted ZrF₈ triangular dodecahedron]", "F1": "2 Zr at 2.22 Å (116° apart) and 1 Sr at 2.48 Å", "F2": "1 Zr at 2.03 Å and 2 Sr at 2.48 and 2.89 Å"}, "shortest_distances_of_other_pairs_Å": {"Zr–Zr": 3.77, "Sr–Sr": 3.81}, "lowest_mixture_of_other_formulas": [{"formula": "Sr5Zr3F22", "space_group": "P2_12_12", "share_of_atoms": 0.75, "formation_energy_eV_per_atom": -4.192, "structure_is_from": "the Materials Project"}, {"formula": "ZrF4", "space_group": "P2_1/c", "share_of_atoms": 0.25, "formation_energy_eV_per_atom": -4.045, "structure_is_from": "the Materials Project"}], "energy_above_that_mixture_meV_per_atom": -9}, "structure": {"cell": {"a": 7.55, "b": 10.946, "c": 5.332}, "sites": [["Sr", "4g", 0, 0.25, 0.4531], ["Zr", "4a", 0.25, 0, 0], ["F", "8m", 0, 0.0764, 0.1543], ["F", "16o", 0.1888, 0.1281, 0.7385]], "relaxed_in": "r²SCAN", "before_relaxation": {"source": "a calculated one from the Materials Project", "space_group": "Cmme", "cell": {"a": 7.546, "b": 10.952, "c": 5.328}, "sites": [["Sr", "4g", 0, 0.25, 0.4529], ["Zr", "4a", 0.25, 0, 0], ["F", "8m", 0, 0.0758, 0.1551], ["F", "16o", 0.1889, 0.1285, 0.7386]]}}, "notes_on_the_results": {"notes": ["A learned potential took the relaxation's first steps, and DFT finished it. Its relaxation looked for no distortion of lower symmetry, except any that an order of spins or orbitals brings. A separate calculation of its harmonic phonons, in the same method, gave an imaginary mode. That may mean that the crystal would distort at 0 K. These values are for the structure as given.", "Through its 10 F, Sr shares faces with 2 Sr, edges with 4 Zr, and corners with 4 Zr. Through its 8 F, Zr shares edges with 4 Sr and 2 Zr, and corners with 4 Sr.", "Another structure of this formula, one built by analogy in space group Fm-3m, lies 58 meV per atom above the crystal.", "No moments survive from a start with parallel spins.", "The band gap is direct, at the zone-boundary point k = (0, 1, 0). Here k is in the reciprocal axes of the conventional cell."]}, "run_times": {"relaxation_and_ground_state": ["The learned potential PET-MAD, first guess at the structure, which DFT may not use (16 atoms): 12 s on 4 vCPUs (AMD EPYC).", "r²SCAN single point, 2 runs (16 atoms): 13 s (192 k-points) and 25 s (54 k-points, spin-polarised) on 4 vCPUs (Intel Xeon).", "r²SCAN relaxation (16 atoms, 54 k-points, 5 steps): 9 s on 4 vCPUs (Intel Xeon 6975P-C).", "r²SCAN single point with band energies (16 atoms, 54 k-points, bands at 70 k-points): 9 s on 16 vCPUs (AMD EPYC).", "r²SCAN single point with band energies (16 atoms, 54 k-points, bands at 4 k-points): 8 s on 4 vCPUs (AMD EPYC).", "Together these used 6.9 vCPU-minutes."]}}